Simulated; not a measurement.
{"formula": "RhSnTe", "space_group": "P2_1/c", "property": "Seebeck coefficient against doping and temperature", "of": {"carriers": "holes"}, "method": {"name": "Boltzmann equation at a constant relaxation time, on HSE06's bands with spin–orbit coupling, as our own script fitted them to its levels and r²SCAN's", "program": "The DFT code and BoltzTraP2 26.3.1", "known_error": "In our tests on 16 doped crystals with gaps under 1 eV in r²SCAN, it missed 66 measured coefficients by 20 μV/K in the median, and nine in ten by under 70."}, "notes": ["BoltzTraP2 interpolated the bands from 641 k-points that symmetry leaves distinct, and misses further points near the edges by about 3 meV.", "The undoped values hang on the gap, and the coefficient above all on the assumption that electrons and holes have the same relaxation time. At 300 K they hold only for a perfect crystal, since a real one's defects can outnumber so few carriers.", "Each mass is that of one parabolic band with as many holes and the same conductivity or Seebeck coefficient. Those are of the holes alone, and count the undoped crystal's own among them.", "The values without an axis are for grains of all orientations side by side. In so low a symmetry the axes are the conductivity's principal ones, which are found anew at each doping and temperature.", "While one sign of carrier conducts, the coefficient depends on how the relaxation time changes with energy, and not on its length. The second set of values has scattering in proportion to the density of states, which in doped crystals missed measurements by more, nearly always falling short, and sometimes had the wrong sign.", "Doping only moves the Fermi level in the static crystal's bands, which is crude at 10²¹ per cm³. Phonon drag and polarons are left out, and whether the crystal can be so doped or so heated isn't calculated."], "caution": "The crystal's structure or ground state is in some doubt; see the notes after the results.", "values": {"net_doping_per_cm3": [1e+18, 1e+19, 1e+20, 1e+21], "seebeck_coefficient_microvolt_per_K": {"300 K": [392, 215, 115, 49], "600 K": [447, 369, 210, 86], "900 K": [86, 310, 271, 117]}, "seebeck_coefficient_with_scattering_by_density_of_states_microvolt_per_K": {"300 K": [302, 119, 24, 11], "600 K": [378, 228, 79, 25], "900 K": [192, 252, 138, 40]}, "seebeck_coefficient_by_axis_microvolt_per_K": {"best conducting": {"300 K": [374, 192, 79, 51], "600 K": [427, 316, 159, 90], "900 K": [48, 272, 299, 121]}, "second": {"300 K": [403, 228, 169, 49], "600 K": [494, 450, 260, 87], "900 K": [161, 358, 232, 118]}, "third": {"300 K": [480, 311, 129, 45], "600 K": [439, 391, 228, 79], "900 K": [52, 304, 283, 109]}}, "conductivity_over_relaxation_time_1e18_per_ohm_m_s": {"300 K": [0.1, 0.98, 7.9, 64], "600 K": [0.1, 0.81, 7.3, 58], "900 K": [0.63, 0.94, 6.5, 52]}, "conductivity_over_relaxation_time_by_axis_1e18_per_ohm_m_s": {"best conducting": {"300 K": [0.21, 2.0, 12, 88], "600 K": [0.15, 1.2, 9.1, 78], "900 K": [0.75, 1.1, 7.3, 69]}, "second": {"300 K": [0.063, 0.62, 6.4, 57], "600 K": [0.077, 0.63, 7.3, 51], "900 K": [0.62, 0.96, 7.0, 45]}, "third": {"300 K": [0.034, 0.38, 5.7, 46], "600 K": [0.073, 0.58, 5.7, 45], "900 K": [0.53, 0.76, 5.3, 42]}}, "undoped_seebeck_coefficient_microvolt_per_K": {"300 K": 189, "600 K": 71, "900 K": 44}, "undoped_seebeck_coefficient_with_scattering_by_density_of_states_microvolt_per_K": {"300 K": 481, "600 K": 276, "900 K": 173}, "undoped_seebeck_coefficient_by_axis_microvolt_per_K": {"best conducting": {"300 K": 482, "600 K": 141, "900 K": 6}, "second": {"300 K": -11, "600 K": 35, "900 K": 122}, "third": {"300 K": -386, "600 K": -8, "900 K": 8}}, "undoped_conductivity_over_relaxation_time_1e18_per_ohm_m_s": {"300 K": 0.00011, "600 K": 0.054, "900 K": 0.62}, "undoped_conductivity_over_relaxation_time_by_axis_1e18_per_ohm_m_s": {"best conducting": {"300 K": 0.00018, "600 K": 0.073, "900 K": 0.74}, "second": {"300 K": 7.9e-05, "600 K": 0.046, "900 K": 0.61}, "third": {"300 K": 6.6e-05, "600 K": 0.044, "900 K": 0.53}}, "undoped_carriers_of_each_sign_per_cm3": {"300 K": 640000000000000.0, "600 K": 3.8e+17, "900 K": 5.2e+18}, "fermi_level_below_the_valence_band_top_eV": {"300 K": [-0.05, 0.02, 0.13, 0.32], "600 K": [-0.17, -0.05, 0.09, 0.3], "900 K": [-0.21, -0.15, 0.03, 0.28]}, "conductivity_mass_in_electron_masses": {"300 K": [0.27, 0.29, 0.35, 0.44], "600 K": [0.34, 0.35, 0.38, 0.48], "900 K": [0.41, 0.42, 0.43, 0.54]}, "seebeck_mass_in_electron_masses": {"300 K": [0.45, 0.51, 0.92, 1.6], "600 K": [0.85, 0.89, 1.1, 1.5], "900 K": [1.2, 1.2, 1.3, 1.5]}, "highest_power_factor_over_relaxation_time_1e10_W_per_m_K2_s": {"300 K": 18, "600 K": 49, "900 K": 76}, "doping_at_that_power_factor_per_cm3": {"300 K": 5e+20, "600 K": 5e+20, "900 K": 6e+20}, "seebeck_coefficient_at_that_power_factor_microvolt_per_K": {"300 K": 70, "600 K": 119, "900 K": 149}, "with_a_coefficient_of_at_least_100_microvolt_per_K": {"highest_power_factor_over_relaxation_time_1e10_W_per_m_K2_s": {"300 K": 12}, "doping_at_that_power_factor_per_cm3": {"300 K": 2e+20}, "seebeck_coefficient_at_that_power_factor_microvolt_per_K": {"300 K": 100}}, "gap_of_these_bands_eV": 0.49}, "structure": {"cell": {"a": 6.723, "b": 6.642, "c": 6.815, "beta": 116.92}, "sites": [["Rh", "4e", 0.234, 0.0024, 0.2162], ["Sn", "4e", 0.1506, 0.6517, 0.3344], ["Te", "4e", 0.3441, 0.1283, 0.6316]], "relaxed_in": "r²SCAN", "starting_structure": "a calculated one from the Open Quantum Materials Database"}, "ground_state": {"method": "r²SCAN", "program": "dft", "energy_above_hull_meV_per_atom": 0, "magnetic_order": "none"}, "notes_on_the_results": {"notes": ["The bands are r²SCAN's, corrected by a fit to HSE06's own levels at 51 k-points. Near the edges the fit misses a point that is left out of it by about 6 meV, on average.", "The bands have a gap of 0.49 eV, against a gap of 0.21 eV in r²SCAN with spin–orbit coupling. HSE06 was made self-consistent on a thin k-mesh, which can widen a narrow gap by about 0.05 eV.", "Within 0.3 eV of their top, the valence bands have maxima at the zone-boundary point k = (0.5, 0, 0) (one valley), at a point near k = (0.17, 0, 0.32) (2 valleys, 0.09 eV lower), at a point near k = (0.23, 0.4, −0.6) (4 valleys, 0.21 eV lower) and at the zone-boundary point k = (0, 0.5, 0.5) (one valley, 0.29 eV lower). Here k is in the reciprocal axes of the conventional cell. Valleys with a barrier of under 15 meV between them count as one.", "The undoped crystal's own electrons and holes change the coefficient by 10 μV/K or more up to 10¹⁸ per cm³ at 600 K and up to 10¹⁹ at 900 K, and the second set's often at heavier doping and lower temperature too. Those values hang on the gap, and on giving electrons and holes the same relaxation time.", "The highest power factor is sought among the dopings of 10¹⁷ to 10²¹ per cm³ that give the coefficient the carriers' own sign, and leave the Fermi level within 0.5 eV of the gap. At 300 K its coefficient is under 100 μV/K in size, so the carriers' own conduction of heat would leave a poor thermoelectric.", "The remaining notes are on the crystal's structure and ground state.", "Learned potentials relaxed some other structures of this formula and put them higher, and DFT didn't calculate them, so one may still be lower.", "In r²SCAN, a gap as narrow as this crystal's is often half the real one, or less."]}, "run_times": {"this_property": ["r²SCAN+SOC single point with band energies, 14 runs (12 atoms, 72 k-points): from 20 s (bands at 7 k-points) to 80 s (bands at 64 k-points) on 16 vCPUs, summing to 10 min.", "Gaussian-process model of a hybrid's correction to the bands, 4 runs: 2 s each on 4 vCPUs (Intel Xeon), summing to 8 s.", "HSE06+SOC single point with band energies, 6 runs (12 atoms, 20 k-points, light settings): from 54 s to 2.4 min (both of those: bands at 6 k-points) on 32 vCPUs, summing to 8.8 min.", "BoltzTraP2, band interpolation and Boltzmann transport (12 atoms, 8 bands, 641 irreducible k-points): 22 s on 4 vCPUs (Intel Xeon).", "BoltzTraP2, band interpolation and search for valleys (12 atoms, 8 bands, 641 irreducible k-points): 21 s on 4 vCPUs (Intel Xeon).", "Together these used 7.5 vCPU-hours."]}}